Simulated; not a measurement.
{"formula": "LiRh2Be2", "space_group": "P4/mbm", "property": "optical response and colour of a metal", "method": {"name": "r²SCAN", "program": "dft", "known_error": "In our tests on 21 metals, its reflectance near 633 nm missed the measured one by 4 percentage points in the median, but by 19 to 28 in copper, TiN and AuAl₂, and in an earlier test by 38 in VN."}, "notes": ["The spectrum is that of independent particles, without local fields or spin–orbit coupling. The free electrons' damping isn't calculated, but taken as 0.1 eV. The transitions between bands are smeared by 0.1 eV, and their lifetimes, which would smooth peaks and dips, are left out.", "A reflectance is a flat surface's at normal incidence, and the colour is that of its mirror reflection in daylight. They and ε are means over polarisations. The film is free-standing and has that mean ε, and the sunlight is AM1.5G. The sphere is far smaller than the wavelength, and a value for a range is a mean over photon energy. The dip is the lowest clear local minimum from 390 to 750 nm, and its place is only rough.", "The lowest plasmon is taken as the first energy at which ε₁ rises through zero with an ε₂ under 2, or under 5 if that zero is sharp. The strongest peak of energy loss can lie far higher. Over 8 eV ε₁ often grazes zero, so the plasmon can be many eV wide, and another zero could have counted. Its energy hasn't been tested against measurement."], "structure": {"cell": {"a": 6.08, "c": 2.913}, "sites": [["Li", "2a", 0, 0, 0], ["Rh", "4h", 0.1684, 0.6684, 0.5], ["Be", "4g", 0.374, 0.874, 0]], "relaxed_in": "r²SCAN", "starting_structure": "a calculated one from the Open Quantum Materials Database"}, "values": {"unscreened_plasma_energy_of_free_electrons_eV": 4.63, "least_unscreened_plasma_energy_over_polarisations_eV": 4.35, "polarisation_of_plasmon_and_onset": "along c", "lowest_plasmon_eV": 16.27, "interband_onset_eV": null, "reflectance_percent": {"450 nm": 49, "550 nm": 47, "633 nm": 49, "650 nm": 51}, "permittivity_at_633_nm": {"ε1": -0.22, "ε2": 15}, "dip_in_reflectance": {"wavelength_nm": 500, "reflectance_percent": 45}, "interband_ε2": {"0.5 eV": 43, "0.75 eV": 23, "1 eV": 18, "1.25 eV": 27, "1.5 eV": 19, "2 eV": 14, "3 eV": 14, "5 eV": 5.3}, "plasmonic_quality_−ε1/ε2_at_633_nm": 0.02, "colour_CIELAB": {"L*": 74, "a*": 3, "b*": -1, "C*": 3}, "sunlight_absorbed_by_an_opaque_piece_percent": 44, "daylight_through_a_10_nm_film_percent": 31, "width_of_hyperbolic_range_eV": 0.0, "absorption_of_a_small_sphere_in_water_um2_per_um3": {"400 to 700 nm": 15, "700 to 1350 nm": 7.0}, "mean_interband_ε2_from_800_to_2500_nm": 25}, "ground_state": {"method": "r²SCAN", "program": "dft", "energy_above_hull_meV_per_atom": 0, "magnetic_order": "none"}, "notes_on_the_results": {"notes": ["The free electrons' plasma energy is 4.63 eV (4.3 across c and 5.2 along c). The plasmon is given for light polarised along c, where the crystal conducts best. That polarisation's ε₁ first rises through zero at 1.43 eV, but with an ε₂ of 6.4 that is too damped to count as a plasmon. The lowest zero that is sharp, or has little loss, is the plasmon at 16.27 eV.", "Up to 8 eV, the mean ε₂ of the transitions between bands has a local peak of 27 at 1.2 eV. For light polarised along c, the ε₂ of the transitions between bands is already over 1 at 0.3 eV, the lowest energy that is looked at, so no onset is given. A clear window, in which it stays under 1 just above the plasmon, is looked for only where the plasmon lies under 5 eV.", "At 633 nm, by axis, ε is −3.3 + 16i across c and 5.9 + 12i along c. Depending on the polarisation, it reflects 54% across c and 39% along c, a contrast of 15 points.", "Between 0.5 and 5 eV, a small sphere of it in water absorbs with its most prominent peak at 1.37 eV, where its cross-section for each volume is 10 μm² per μm³ and ε is −2.7 + 6.3i for the polarisation that absorbs most. By 5 eV that cross-section has risen further, to 80. The sphere's plasmon needs ε₁ near −3.5 and a small ε₂.", "From 1.44 eV to 2.45 eV, ε₁ is negative for one polarisation and positive for another, and that is the widest of several such stretches. But to count as hyperbolic it has to be larger in size than ε₂ in both, and no such range is 0.05 eV wide. Within that stretch it comes nearest at 1.80 eV, where ε is −5.5 + 19i across c and 5.7 + 12i along c."]}, "run_times": {"this_property": ["r²SCAN single point with independent-particle optics (10 atoms, 500 k-points, 100 bands, k·p interpolation between the k-points): 89 s on 4 vCPUs (Intel Xeon)."]}}